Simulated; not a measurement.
{"formula": "La3Al2TiO9", "space_group": "C2/m", "property": "band gap and magnetic moments under pressure", "method": {"name": "r²SCAN+U (U = 1.4 eV on Ti), from cells of slightly less and more volume with the shape and atoms relaxed, at 0 K", "program": "dft", "known_error": "In our tests of r²SCAN on nine mostly stiff crystals without moments, the gap's dE/d ln V was on average 1.0 eV from the measured one and its dE/dP 7 meV per GPa, though a soft crystal's error per GPa can be many times that, and those tests say nothing of a magnet's slopes."}, "notes": ["The remaining notes are on the crystal's structure and ground state.", "r²SCAN+U can choose the wrong magnetic order, or give one to a crystal that really has none.", "A U can give moments to a compound with one d electron that really has none, as it does the metal SrVO₃, and VO₂, whose ions really pair.", "With a U, an order of the d orbitals can distort a crystal far more than it really does."], "caution": "Some of these results are doubtful; see the notes after them.", "structure": {"cell": {"a": 9.456, "b": 5.38, "c": 6.712, "beta": 90.16}, "sites": [["La", "2a", 0, 0, 0], ["La", "4i", 0.3346, 0, 0.6716], ["Al", "4i", 0.3332, 0, 0.1612], ["Ti", "2c", 0, 0, 0.5], ["O", "2b", 0, 0.5, 0], ["O", "4e", 0.25, 0.25, 0], ["O", "4i", 0.1744, 0, 0.3267], ["O", "8j", 0.0842, 0.2547, 0.6781]], "relaxed_in": "r²SCAN+U (U = 1.4 eV on Ti)", "starting_structure": "a calculated one from the Alexandria database"}, "values": {"gap_slope_with_pressure_meV_per_GPa": -15.1, "gap_slope_with_log_volume_eV": 3.03, "least_direct_gap_slope_with_log_volume_eV": 2.54, "log_moment_slope_with_log_volume": 0.21, "hydrostatic_bulk_modulus_GPa": 200}, "ground_state": {"method": "r²SCAN+U", "program": "dft", "energy_above_hull_meV_per_atom": 37, "band_gap_eV": 0.7, "magnetic_order": "antiferromagnetic"}, "notes_on_the_results": {"notes": ["With 2% less and more volume (steps of 0.02 in ln V), and the shape and atoms relaxed, in the same magnetic order, the pressure changes by +4.19 and −3.83 GPa, which is a bulk modulus of 200 GPa. Each 1% of volume changes a by 0.33%, b by 0.33% and c by 0.34%, and the angles too.", "The r²SCAN+U gap changes by −58 meV when squeezed and by +63 meV when stretched, so dE/d ln V is 3.03 eV and dE/dP is −15.1 meV per GPa.", "The least direct gap changes by −48 meV when squeezed and by +54 meV when stretched, so its dE/d ln V is 2.54 eV and its dE/dP is −12.7 meV per GPa.", "The integral of the spin density's size, which is 0.07 μB per atom, changes by −0.41% when squeezed and by +0.41% when stretched, so d ln m/d ln V is 0.21.", "Its elastic constants didn't settle whether the structure is mechanically stable, and these results are for it with its symmetry kept.", "The remaining notes are on the crystal's structure and ground state.", "The crystal's relaxation began in space group P-3m1 with 15 atoms in the primitive cell, and didn't keep that symmetry."]}, "run_times": {"this_property": ["r²SCAN+U relaxation in a fixed cell, 7 runs (30 atoms, 135 k-points, spin-polarised): from 40 s (3 steps) to 77 s (6 steps) on 16 vCPUs (AMD EPYC), summing to 6.6 min.", "r²SCAN+U single point with band energies, 3 runs (30 atoms, 135 k-points, bands at 41 k-points, spin-polarised): 26 to 32 s each on 16 vCPUs (AMD EPYC), summing to 89 s.", "Together these used 2.2 vCPU-hours."]}}